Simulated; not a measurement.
{"formula": "Rb3ZnH5", "space_group": "I4/mcm", "property": "electric field gradients and quadrupole couplings", "method": {"name": "r²SCAN", "program": "dft", "known_error": "In our tests on 74 crystals, 83 quadrupole couplings of various elements lay typically 10% from the measured ones, and within 25% four times in five, though small ones can be far off."}, "notes": ["The gradients are for atoms at rest. Vzz is the tensor's principal value of largest size. A coupling is the size of eQVzz/h, for the isotope's tabulated quadrupole moment Q (Stone, IAEA, INDC(NDS)-0833, 2021). A site's number counts its element's sites in the structure's order.", "Our tests had no ²H.", "The remaining notes are on the crystal's structure and ground state.", "The gap in r²SCAN is typically 20 to 30% too narrow, by our tests."], "structure": {"cell": {"a": 7.833, "c": 11.616}, "sites": [["Rb", "4a", 0, 0, 0.25], ["Rb", "8h", 0.1787, 0.6787, 0], ["Zn", "4b", 0, 0.5, 0.25], ["H", "4c", 0, 0, 0], ["H", "16l", 0.1201, 0.6201, 0.334]], "relaxed_in": "r²SCAN", "starting_structure": "a calculated one from the Materials Project"}, "values": {"sites": {"Rb1": {"Vzz_1e21_V_per_m2": -3.41, "asymmetry": 0.0, "isotope": "87Rb", "quadrupole_coupling_size_MHz": 11.0, "highest_NQR_line_MHz": 5.5}, "Rb2": {"Vzz_1e21_V_per_m2": -3.25, "asymmetry": 0.01, "isotope": "87Rb", "quadrupole_coupling_size_MHz": 10.5, "highest_NQR_line_MHz": 5.24}, "Zn": {"Vzz_1e21_V_per_m2": -0.83, "asymmetry": 0.0, "Vzz_axis": "along c", "isotope": "67Zn", "quadrupole_coupling_size_MHz": 2.45, "highest_NQR_line_MHz": 0.734}, "H1": {"Vzz_1e21_V_per_m2": 0.0}, "H2": {"Vzz_1e21_V_per_m2": 0.72, "asymmetry": 0.01, "isotope": "2H", "quadrupole_coupling_size_MHz": 0.05, "highest_NQR_line_MHz": 0.037}}}, "ground_state": {"method": "r²SCAN", "program": "dft", "energy_above_hull_meV_per_atom": 0, "magnetic_order": "none"}, "notes_on_the_results": {"notes": ["At H1, Vzz is under 0.005 in size, and is counted as zero."]}, "run_times": {"this_property": ["r²SCAN single point with electric field gradients (18 atoms, 5×5×5 k-mesh): 8 s on 4 vCPUs (AMD EPYC)."]}}